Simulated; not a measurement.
{"formula": "MgIn15Bi4", "space_group": "P4/mmm", "property": "Bader charges", "method": {"name": "r²SCAN+rVV10, with Bader's analysis of the density", "program": "our DFT code", "known_error": "In our tests on over 100 crystals, our DFT code's and VASP's mean charges of an element differed by 0.01 e in the median, and by about 0.3 e at most, in perchlorates, where our DFT code's match a calculation with all the electrons."}, "notes": ["Sites are numbered by element in the order of the structure's list, and are given only where an element's atoms differ by 0.05 e or more.", "A Bader charge is not an oxidation state: in a salt it's usually smaller, and in an alloy it also counts how the atoms share the space.", "Our own script averages the atoms' charges, and gives any maximum of the density on a bond between two like atoms of a non-metal or metalloid to those atoms.", "Electrons between the atoms, as in an electride, count as an atom's unless the density has a maximum there.", "The values leave out spin–orbit coupling."], "caution": "The crystal's structure or ground state is in some doubt; see the notes after the results.", "structure": {"cell": {"a": 4.425, "c": 27.785}, "sites": [["Mg", "1a", 0, 0, 0], ["In", "1c", 0.5, 0.5, 0], ["In", "2e", 0, 0.5, 0.5], ["In", "2h", 0.5, 0.5, 0.1729], ["In", "2h", 0.5, 0.5, 0.3818], ["In", "4i", 0, 0.5, 0.0862], ["In", "4i", 0, 0.5, 0.2941], ["Bi", "2g", 0, 0, 0.2082], ["Bi", "2g", 0, 0, 0.4084]], "relaxed_in": "r²SCAN+rVV10", "starting_structure": "a calculated one from the Alexandria database"}, "values": {"mean_charges_e": {"Mg": 1.45, "In": -0.02, "Bi": -0.29}, "charges_of_unlike_sites_e": {"In1": -0.72, "In2": 0.11, "In3": 0.16, "In4": 0.17, "In5": -0.19, "In6": 0.08}, "mean_basin_volumes_Å3": {"Mg": 8.1, "In": 26.9, "Bi": 33.2}}, "ground_state": {"method": "r²SCAN+rVV10", "program": "our DFT code", "energy_above_hull_meV_per_atom": 51, "magnetic_order": "none"}, "notes_on_the_results": {"notes": ["The remaining notes are on the crystal's structure and ground state.", "The crystal's relaxation moved far from the starting structure."]}, "run_times": {"this_property": ["Our DFT code, r²SCAN+rVV10 single point with Bader charges (20 atoms, 392 k-points): 27 s on 16 vCPUs (AMD EPYC)."]}}